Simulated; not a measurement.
{"material": "amorphous Si₀.₇B₀.₃O₁.₈₅ on GaN", "family": "amorphous insulators on GaN and silicon carbide", "design": {"channel": "GaN", "host": "Si", "guest": "B", "share": 0.3, "nitrogen": 0}, "what": "one periodic stack of amorphous Si₀.₇B₀.₃O₁.₈₅ and GaN(0001), with two interfaces", "formula": "Ga120B14H18N120O94Si32", "method": "Quenched from the melt with the learned potential PET-MAD, and partly relaxed in r²SCAN with the channel's inner planes held. The barriers use this stack's line-up, HSE06 edges for the channel, and dielectric-dependent PBE0 edges for the vibrating glass. The channel is two mirrored halves, whose backs are capped with hydrogen and face each other across a gap.", "check_against_measurements": {"summary": "Barriers for holes were compared with 18 photoemission values from three groups, mostly of simple oxides on GaN. A change of insulator within one group's values was 0.63 eV off, against 1.03 eV for predicting no change, but among the metal oxides alone it was hardly better than predicting no change. Barriers for electrons failed the same check (1.6 eV off, no better than no change), and oxynitrides, the interface's own dipole and the other properties are unchecked.", "properties": {"barrier for holes": {"bar": "missed, with an error in a change of 0.63 eV, where 0.5 was allowed and predicting no change gives 1.03", "least_change_taken_as_resolved": "0.65 eV"}}, "failed": {"barrier for electrons": "an error in a change of 1.63 eV, against a bar of 0.50 and 1.60 for predicting no change"}}, "known_limit": "Against 12 measured cases on GaN and SiC, ten of this method's conduction edges were within about 0.8 eV, as often high as low. MgO's was about 3 eV too low, and that of an oxide of Al and Ti 1.5 eV too high. So a change in the barrier for electrons between insulators was no better than predicting none.", "caveats": ["By our own rule, a cell is partly crystallised if its cations' strongest Bragg peak is over half a perfect crystal's. Glassy ones have 0.15 to 0.4 of it, and some lie between.", "The hybrid's gaps of these glasses can miss those of real films by about 2 eV either way. Silica's is 9.9 eV against a measured 8.9 (Afanas'ev and Stesmans, 2000), and MgO's barriers on GaN are 2.3 eV for holes and 0.1 for electrons, against a measured 1.2 and 2.8 (Supardan and colleagues, 2019)."], "against_photoemission": "This very pair wasn't compared. In the check's SiO₂ on GaN, the barrier for holes is within 0.1 eV of the median of 2 series of measurements (whose values span 1.2 eV). This design may miss by another amount.", "quench_ps": 13.8, "partly_crystallised": false, "strongest_bragg_peak_of_the_cations": 0.281, "barriers_ev": {"electrons": 3.476, "holes": 3.645}, "r2scan_gap_at_one_k_point_ev": 2.167, "largest_force_left_ev_angstrom": 0.095, "structure_from_learned_potential": {"lattice_angstrom": [[9.567, 5.524, 0.0], [-9.567, 5.524, 0.0], [0.0, 0.0, 47.212]], "sites_fractional": [["Ga", 0.0056, 0.5015, 0.5916], ["Ga", 0.17, 0.8427, 0.5951], ["Ga", 0.0036, 0.0021, 0.5957], ["Ga", 0.1738, 0.336, 0.5925], ["Ga", 0.3439, 0.6802, 0.5947], ["Ga", 0.3459, 0.1621, 0.5951], ["Ga", 0.4954, 0.5023, 0.5926], ["Ga", 0.6721, 0.8344, 0.5928], ["Ga", 0.5126, 0.01, 0.5955], ["Ga", 0.6611, 0.3406, 0.5955], ["Ga", 0.8207, 0.6493, 0.5934], ["Ga", 0.8369, 0.1688, 0.5911], ["N", 0.1707, 0.6727, 0.5821], ["N", 0.3418, 0.9974, 0.5797], ["N", 0.1759, 0.166, 0.5821], ["N", 0.3333, 0.509, 0.58], ["N", 0.5101, 0.8437, 0.5796], ["N", 0.498, 0.3375, 0.5792], ["N", 0.6671, 0.6661, 0.5796], ["N", 0.8382, 0.0024, 0.5801], ["N", 0.6727, 0.1769, 0.5812], ["N", 0.8392, 0.4964, 0.5795], ["N", 0.9926, 0.8269, 0.583], ["N", 0.0046, 0.3352, 0.5792], ["Ga", 0.1683, 0.6683, 0.5398], ["Ga", 0.3351, 0.9999, 0.5392], ["Ga", 0.1686, 0.1662, 0.54], ["Ga", 0.3337, 0.5018, 0.5391], ["Ga", 0.5012, 0.8353, 0.5391], ["Ga", 0.4996, 0.3334, 0.539], ["Ga", 0.6666, 0.6665, 0.5387], ["Ga", 0.8339, 0.9997, 0.539], ["Ga", 0.6662, 0.1678, 0.5396], ["Ga", 0.8334, 0.4989, 0.5387], ["Ga", 0.9988, 0.8323, 0.5403], ["Ga", 0.0005, 0.3337, 0.5383], ["N", 0.0, 0.5, 0.5257], ["N", 0.1667, 0.8333, 0.5257], ["N", 0.0, 0.0, 0.5257], ["N", 0.1667, 0.3333, 0.5257], ["N", 0.3333, 0.6667, 0.5257], ["N", 0.3333, 0.1667, 0.5257], ["N", 0.5, 0.5, 0.5257], ["N", 0.6667, 0.8333, 0.5257], ["N", 0.5, 0.0, 0.5257], ["N", 0.6667, 0.3333, 0.5257], ["N", 0.8333, 0.6667, 0.5257], ["N", 0.8333, 0.1667, 0.5257], ["Ga", 0.0, 0.5, 0.4843], ["Ga", 0.1667, 0.8333, 0.4843], ["Ga", 0.0, 0.0, 0.4843], ["Ga", 0.1667, 0.3333, 0.4843], ["Ga", 0.3333, 0.6667, 0.4843], ["Ga", 0.3333, 0.1667, 0.4843], ["Ga", 0.5, 0.5, 0.4843], ["Ga", 0.6667, 0.8333, 0.4843], ["Ga", 0.5, 0.0, 0.4843], ["Ga", 0.6667, 0.3333, 0.4843], ["Ga", 0.8333, 0.6667, 0.4843], ["Ga", 0.8333, 0.1667, 0.4843], ["N", 0.1667, 0.6667, 0.4707], ["N", 0.3333, 1.0, 0.4707], ["N", 0.1667, 0.1667, 0.4707], ["N", 0.3333, 0.5, 0.4707], ["N", 0.5, 0.8333, 0.4707], ["N", 0.5, 0.3333, 0.4707], ["N", 0.6667, 0.6667, 0.4707], ["N", 0.8333, 1.0, 0.4707], ["N", 0.6667, 0.1667, 0.4707], ["N", 0.8333, 0.5, 0.4707], ["N", 0.0, 0.8333, 0.4707], ["N", 1.0, 0.3333, 0.4707], ["Ga", 0.1667, 0.6667, 0.4293], ["Ga", 0.3333, 1.0, 0.4293], ["Ga", 0.1667, 0.1667, 0.4293], ["Ga", 0.3333, 0.5, 0.4293], ["Ga", 0.5, 0.8333, 0.4293], ["Ga", 0.5, 0.3333, 0.4293], ["Ga", 0.6667, 0.6667, 0.4293], ["Ga", 0.8333, 1.0, 0.4293], ["Ga", 0.6667, 0.1667, 0.4293], ["Ga", 0.8333, 0.5, 0.4293], ["Ga", 0.0, 0.8333, 0.4293], ["Ga", 1.0, 0.3333, 0.4293], ["N", 0.0, 0.5, 0.4157], ["N", 0.1667, 0.8333, 0.4157], ["N", 0.0, 0.0, 0.4157], ["N", 0.1667, 0.3333, 0.4157], ["N", 0.3333, 0.6667, 0.4157], ["N", 0.3333, 0.1667, 0.4157], ["N", 0.5, 0.5, 0.4157], ["N", 0.6667, 0.8333, 0.4157], ["N", 0.5, 0.0, 0.4157], ["N", 0.6667, 0.3333, 0.4157], ["N", 0.8333, 0.6667, 0.4157], ["N", 0.8333, 0.1667, 0.4157], ["Ga", 0.0, 0.5, 0.3742], ["Ga", 0.1667, 0.8333, 0.3742], ["Ga", 0.0, 0.0, 0.3742], ["Ga", 0.1667, 0.3333, 0.3742], ["Ga", 0.3333, 0.6667, 0.3742], ["Ga", 0.3333, 0.1667, 0.3742], ["Ga", 0.5, 0.5, 0.3742], ["Ga", 0.6667, 0.8333, 0.3742], ["Ga", 0.5, 0.0, 0.3742], ["Ga", 0.6667, 0.3333, 0.3742], ["Ga", 0.8333, 0.6667, 0.3742], ["Ga", 0.8333, 0.1667, 0.3742], ["N", 0.1667, 0.6667, 0.3607], ["N", 0.3333, 1.0, 0.3607], ["N", 0.1667, 0.1667, 0.3607], ["N", 0.3333, 0.5, 0.3607], ["N", 0.5, 0.8333, 0.3607], ["N", 0.5, 0.3333, 0.3607], ["N", 0.6667, 0.6667, 0.3607], ["N", 0.8333, 1.0, 0.3607], ["N", 0.6667, 0.1667, 0.3607], ["N", 0.8333, 0.5, 0.3607], ["N", 0.0, 0.8333, 0.3607], ["N", 1.0, 0.3333, 0.3607], ["H", 0.3333, 1.0, 0.3391], ["H", 0.1667, 0.1667, 0.3391], ["H", 0.3333, 0.5, 0.3391], ["H", 0.5, 0.8333, 0.3391], ["H", 0.6667, 0.6667, 0.3391], ["H", 0.6667, 0.1667, 0.3391], ["H", 0.8333, 0.5, 0.3391], ["H", 0.0, 0.8333, 0.3391], ["H", 1.0, 0.3333, 0.3391], ["Ga", 0.9991, 0.4955, 0.9996], ["Ga", 0.1695, 0.8343, 0.0054], ["Ga", 0.9983, 0.9943, 0.9986], ["Ga", 0.1633, 0.3313, 0.0015], ["Ga", 0.3361, 0.6614, 0.9986], ["Ga", 0.3242, 0.1581, 0.9987], ["Ga", 0.4966, 0.4998, 0.0009], ["Ga", 0.666, 0.834, 0.0008], ["Ga", 0.4958, 0.9902, 0.9995], ["Ga", 0.6641, 0.3317, 0.9966], ["Ga", 0.8285, 0.6573, 0.9942], ["Ga", 0.8306, 0.1612, 0.0067], ["N", 0.1691, 0.6653, 0.0125], ["N", 0.3349, 0.9999, 0.015], ["N", 0.1609, 0.1618, 0.0135], ["N", 0.3291, 0.4956, 0.0152], ["N", 0.4971, 0.8281, 0.0144], ["N", 0.4948, 0.3274, 0.0118], ["N", 0.6712, 0.6675, 0.0126], ["N", 0.8357, 0.9986, 0.0156], ["N", 0.6616, 0.1625, 0.0118], ["N", 0.8314, 0.4955, 0.0122], ["N", 0.9967, 0.8244, 0.012], ["N", 0.995, 0.3296, 0.0155], ["Ga", 0.1677, 0.6654, 0.0548], ["Ga", 0.3344, 0.0012, 0.0557], ["Ga", 0.1658, 0.1658, 0.0545], ["Ga", 0.3333, 0.5, 0.0554], ["Ga", 0.4994, 0.8322, 0.0549], ["Ga", 0.4991, 0.3323, 0.0538], ["Ga", 0.6685, 0.667, 0.054], ["Ga", 0.834, 0.9988, 0.0561], ["Ga", 0.6644, 0.1667, 0.0547], ["Ga", 0.8328, 0.5, 0.0536], ["Ga", 0.9974, 0.8312, 0.0543], ["Ga", 0.0007, 0.3341, 0.0561], ["N", 0.0, 0.5, 0.0686], ["N", 0.1667, 0.8333, 0.0686], ["N", 0.0, 0.0, 0.0686], ["N", 0.1667, 0.3333, 0.0686], ["N", 0.3333, 0.6667, 0.0686], ["N", 0.3333, 0.1667, 0.0686], ["N", 0.5, 0.5, 0.0686], ["N", 0.6667, 0.8333, 0.0686], ["N", 0.5, 0.0, 0.0686], ["N", 0.6667, 0.3333, 0.0686], ["N", 0.8333, 0.6667, 0.0686], ["N", 0.8333, 0.1667, 0.0686], ["Ga", 0.0, 0.5, 0.11], ["Ga", 0.1667, 0.8333, 0.11], ["Ga", 0.0, 0.0, 0.11], ["Ga", 0.1667, 0.3333, 0.11], ["Ga", 0.3333, 0.6667, 0.11], ["Ga", 0.3333, 0.1667, 0.11], ["Ga", 0.5, 0.5, 0.11], ["Ga", 0.6667, 0.8333, 0.11], ["Ga", 0.5, 0.0, 0.11], ["Ga", 0.6667, 0.3333, 0.11], ["Ga", 0.8333, 0.6667, 0.11], ["Ga", 0.8333, 0.1667, 0.11], ["N", 0.1667, 0.6667, 0.1236], ["N", 0.3333, 1.0, 0.1236], ["N", 0.1667, 0.1667, 0.1236], ["N", 0.3333, 0.5, 0.1236], ["N", 0.5, 0.8333, 0.1236], ["N", 0.5, 0.3333, 0.1236], ["N", 0.6667, 0.6667, 0.1236], ["N", 0.8333, 1.0, 0.1236], ["N", 0.6667, 0.1667, 0.1236], ["N", 0.8333, 0.5, 0.1236], ["N", 0.0, 0.8333, 0.1236], ["N", 1.0, 0.3333, 0.1236], ["Ga", 0.1667, 0.6667, 0.165], ["Ga", 0.3333, 1.0, 0.165], ["Ga", 0.1667, 0.1667, 0.165], ["Ga", 0.3333, 0.5, 0.165], ["Ga", 0.5, 0.8333, 0.165], ["Ga", 0.5, 0.3333, 0.165], ["Ga", 0.6667, 0.6667, 0.165], ["Ga", 0.8333, 1.0, 0.165], ["Ga", 0.6667, 0.1667, 0.165], ["Ga", 0.8333, 0.5, 0.165], ["Ga", 0.0, 0.8333, 0.165], ["Ga", 1.0, 0.3333, 0.165], ["N", 0.0, 0.5, 0.1786], ["N", 0.1667, 0.8333, 0.1786], ["N", 0.0, 0.0, 0.1786], ["N", 0.1667, 0.3333, 0.1786], ["N", 0.3333, 0.6667, 0.1786], ["N", 0.3333, 0.1667, 0.1786], ["N", 0.5, 0.5, 0.1786], ["N", 0.6667, 0.8333, 0.1786], ["N", 0.5, 0.0, 0.1786], ["N", 0.6667, 0.3333, 0.1786], ["N", 0.8333, 0.6667, 0.1786], ["N", 0.8333, 0.1667, 0.1786], ["Ga", 0.0, 0.5, 0.22], ["Ga", 0.1667, 0.8333, 0.22], ["Ga", 0.0, 0.0, 0.22], ["Ga", 0.1667, 0.3333, 0.22], ["Ga", 0.3333, 0.6667, 0.22], ["Ga", 0.3333, 0.1667, 0.22], ["Ga", 0.5, 0.5, 0.22], ["Ga", 0.6667, 0.8333, 0.22], ["Ga", 0.5, 0.0, 0.22], ["Ga", 0.6667, 0.3333, 0.22], ["Ga", 0.8333, 0.6667, 0.22], ["Ga", 0.8333, 0.1667, 0.22], ["N", 0.1667, 0.6667, 0.2336], ["N", 0.3333, 1.0, 0.2336], ["N", 0.1667, 0.1667, 0.2336], ["N", 0.3333, 0.5, 0.2336], ["N", 0.5, 0.8333, 0.2336], ["N", 0.5, 0.3333, 0.2336], ["N", 0.6667, 0.6667, 0.2336], ["N", 0.8333, 1.0, 0.2336], ["N", 0.6667, 0.1667, 0.2336], ["N", 0.8333, 0.5, 0.2336], ["N", 0.0, 0.8333, 0.2336], ["N", 1.0, 0.3333, 0.2336], ["H", 0.3333, 1.0, 0.2552], ["H", 0.1667, 0.1667, 0.2552], ["H", 0.3333, 0.5, 0.2552], ["H", 0.5, 0.8333, 0.2552], ["H", 0.6667, 0.6667, 0.2552], ["H", 0.6667, 0.1667, 0.2552], ["H", 0.8333, 0.5, 0.2552], ["H", 0.0, 0.8333, 0.2552], ["H", 1.0, 0.3333, 0.2552], ["Si", 0.3823, 0.8037, 0.7992], ["Si", 0.8507, 0.3712, 0.8309], ["O", 0.5917, 0.4977, 0.843], ["O", 0.4632, 0.3641, 0.7368], ["Si", 0.7556, 0.8508, 0.8865], ["Si", 0.1807, 0.6069, 0.7152], ["O", 0.2106, 0.3191, 0.7279], ["O", 0.2458, 0.1439, 0.7596], ["O", 0.7892, 0.7992, 0.7547], ["Si", 0.6787, 0.2279, 0.7855], ["O", 0.9158, 0.9184, 0.8757], ["O", 0.576, 0.9111, 0.7309], ["O", 0.3319, 0.3033, 0.8253], ["O", 0.8256, 0.6537, 0.8541], ["O", 0.3243, 0.9575, 0.7259], ["O", 0.6957, 0.2393, 0.6558], ["Si", 0.9494, 0.224, 0.9104], ["Si", 0.5374, 0.209, 0.6564], ["O", 0.403, 0.5447, 0.9208], ["O", 0.9603, 0.0303, 0.6821], ["O", 0.7561, 0.0777, 0.6761], ["O", 0.5211, 0.812, 0.6787], ["O", 0.3912, 0.3847, 0.8796], ["Si", 0.2587, 0.7432, 0.8868], ["B", 0.1355, 0.0246, 0.7741], ["O", 0.6001, 0.0071, 0.6355], ["B", 0.1369, 0.7799, 0.8556], ["Si", 0.2731, 0.1147, 0.9318], ["O", 0.5506, 0.0526, 0.8701], ["O", 0.058, 0.3775, 0.9219], ["O", 0.3802, 0.0649, 0.9194], ["O", 0.678, 0.6164, 0.6695], ["O", 0.3443, 0.2808, 0.9294], ["Si", 0.2602, 0.1356, 0.829], ["Si", 0.0402, 0.6056, 0.6599], ["O", 0.8836, 0.1024, 0.9341], ["O", 0.027, 0.1838, 0.8861], ["O", 0.9993, 0.0234, 0.7716], ["O", 0.511, 0.8038, 0.7824], ["O", 0.0564, 0.3096, 0.7725], ["O", 0.1834, 0.906, 0.6773], ["Si", 0.7222, 0.4646, 0.9372], ["Si", 0.423, 0.4295, 0.8471], ["Si", 0.9096, 0.1411, 0.6901], ["Si", 0.0677, 0.3102, 0.7381], ["O", 0.8545, 0.7231, 0.7997], ["O", 0.8486, 0.7642, 0.7089], ["O", 0.5924, 0.3023, 0.7758], ["O", 0.4892, 0.1835, 0.6228], ["B", 0.3318, 0.6267, 0.8429], ["O", 0.5378, 0.3479, 0.6665], ["O", 0.922, 0.8308, 0.6554], ["B", 0.745, 0.754, 0.725], ["Si", 0.6126, 0.9437, 0.764], ["O", 0.0954, 0.6842, 0.8771], ["O", 0.3127, 0.8043, 0.9168], ["Si", 0.9073, 0.6639, 0.8256], ["O", 0.4325, 0.9505, 0.9637], ["O", 0.6506, 0.8047, 0.6311], ["O", 0.2891, 0.8204, 0.7755], ["O", 0.133, 0.04, 0.9119], ["Si", 0.5086, 0.7716, 0.7114], ["O", 0.3981, 0.1233, 0.837], ["O", 0.8197, 0.2374, 0.8976], ["O", 0.164, 0.0855, 0.857], ["O", 0.4459, 0.0796, 0.6772], ["O", 0.286, 0.1551, 0.7039], ["Si", 0.2126, 0.8476, 0.7491], ["Si", 0.309, 0.0256, 0.6969], ["O", 0.7534, 0.8318, 0.92], ["O", 0.9912, 0.0443, 0.6324], ["O", 0.5909, 0.072, 0.7729], ["O", 0.8854, 0.5168, 0.8148], ["Si", 0.4414, 0.4245, 0.9127], ["O", 0.2411, 0.0724, 0.9649], ["O", 0.2073, 0.9707, 0.6271], ["B", 0.957, 0.9706, 0.6563], ["O", 0.0035, 0.2975, 0.6765], ["O", 0.2826, 0.8772, 0.8621], ["O", 0.0259, 0.4793, 0.9625], ["O", 0.8163, 0.4454, 0.9119], ["O", 0.5851, 0.5475, 0.7815], ["O", 0.2877, 0.6749, 0.8204], ["O", 0.0714, 0.7784, 0.832], ["B", 0.688, 0.6149, 0.8568], ["O", 0.1518, 0.6063, 0.6813], ["O", 0.8375, 0.2972, 0.773], ["O", 0.4936, 0.5313, 0.9638], ["Si", 0.0071, 0.3279, 0.6435], ["Si", 0.8404, 0.7025, 0.6773], ["B", 0.8287, 0.3644, 0.8921], ["Si", 0.8118, 0.9422, 0.9461], ["O", 0.6806, 0.911, 0.966], ["O", 0.6991, 0.2449, 0.8197], ["O", 0.1079, 0.8938, 0.761], ["O", 0.9096, 0.603, 0.6757], ["O", 0.1478, 0.3544, 0.6297], ["O", 0.6042, 0.4691, 0.9165], ["O", 0.9276, 0.9259, 0.9638], ["Si", 0.75, 0.6545, 0.7738], ["Si", 0.5836, 0.4255, 0.7601], ["O", 0.1317, 0.7034, 0.7313], ["O", 0.3255, 0.6639, 0.8706], ["O", 0.3815, 0.7523, 0.631], ["O", 0.856, 0.1981, 0.6309], ["O", 0.9328, 0.1736, 0.7237], ["Si", 0.4336, 0.0083, 0.8467], ["Si", 0.0626, 0.059, 0.8833], ["O", 0.1739, 0.0373, 0.8035], ["O", 0.5767, 0.9872, 0.9159], ["O", 0.9655, 0.336, 0.8164], ["O", 0.1075, 0.7414, 0.6391], ["B", 0.168, 0.8813, 0.6489], ["B", 0.8673, 0.9516, 0.7669], ["Si", 0.2992, 0.2414, 0.7327], ["O", 0.6947, 0.9527, 0.8771], ["O", 0.4604, 0.9356, 0.8203], ["B", 0.4157, 0.5763, 0.9495], ["O", 0.6544, 0.7011, 0.8711], ["O", 0.1399, 0.3376, 0.964], ["O", 0.7468, 0.5448, 0.7498], ["O", 0.4695, 0.4894, 0.6309], ["B", 0.614, 0.0021, 0.8882], ["O", 0.6104, 0.7062, 0.7186], ["O", 0.7112, 0.5001, 0.6238], ["B", 0.0789, 0.4032, 0.9509], ["Si", 0.4308, 0.9585, 0.9305], ["Si", 0.5361, 0.836, 0.645], ["O", 0.3537, 0.6448, 0.9608], ["B", 0.7223, 0.1281, 0.6514], ["O", 0.386, 0.5466, 0.837], ["B", 0.9541, 0.3136, 0.7876], ["O", 0.0798, 0.4533, 0.727], ["O", 0.8538, 0.4035, 0.8638], ["O", 0.3473, 0.663, 0.7192], ["Si", 0.5941, 0.4891, 0.6478], ["O", 0.8085, 0.604, 0.9566], ["O", 0.774, 0.9938, 0.7715], ["O", 0.9959, 0.4743, 0.6368], ["O", 0.6548, 0.3286, 0.9581]]}, "structure_after_r2scan": {"lattice_angstrom": [[9.567, 5.524, 0.0], [-9.567, 5.524, 0.0], [0.0, 0.0, 47.212]], "sites_fractional": [["Ga", 0.0042, 0.5019, 0.5919], ["Ga", 0.1697, 0.8438, 0.5954], ["Ga", 0.0026, 0.0029, 0.5963], ["Ga", 0.1723, 0.3365, 0.593], ["Ga", 0.3417, 0.6795, 0.5948], ["Ga", 0.3454, 0.1639, 0.5953], ["Ga", 0.4944, 0.5024, 0.5927], ["Ga", 0.6705, 0.8341, 0.5932], ["Ga", 0.5105, 0.0085, 0.5952], ["Ga", 0.6595, 0.3416, 0.5956], ["Ga", 0.8207, 0.6508, 0.5937], ["Ga", 0.835, 0.1687, 0.5914], ["N", 0.1693, 0.6732, 0.5823], ["N", 0.3413, 0.9991, 0.5798], ["N", 0.1749, 0.1669, 0.5824], ["N", 0.3318, 0.5087, 0.5802], ["N", 0.5084, 0.8427, 0.5796], ["N", 0.4978, 0.3386, 0.5791], ["N", 0.6661, 0.6665, 0.5799], ["N", 0.837, 0.0025, 0.5805], ["N", 0.6707, 0.1769, 0.5815], ["N", 0.838, 0.497, 0.5797], ["N", 0.9926, 0.8283, 0.5832], ["N", 0.003, 0.3356, 0.5795], ["Ga", 0.168, 0.6684, 0.5398], ["Ga", 0.3351, 0.0001, 0.5392], ["Ga", 0.1685, 0.1664, 0.5402], ["Ga", 0.3334, 0.5017, 0.5391], ["Ga", 0.5011, 0.8351, 0.5391], ["Ga", 0.4996, 0.3337, 0.5389], ["Ga", 0.6665, 0.6667, 0.5389], ["Ga", 0.8337, 0.9996, 0.5392], ["Ga", 0.666, 0.168, 0.5396], ["Ga", 0.8333, 0.499, 0.5387], ["Ga", 0.9987, 0.8326, 0.5404], ["Ga", 0.0005, 0.3338, 0.5385], ["N", 0.0, 0.5, 0.5257], ["N", 0.1667, 0.8333, 0.5257], ["N", 0.0, 0.0, 0.5257], ["N", 0.1667, 0.3333, 0.5257], ["N", 0.3333, 0.6667, 0.5257], ["N", 0.3333, 0.1667, 0.5257], ["N", 0.5, 0.5, 0.5257], ["N", 0.6667, 0.8333, 0.5257], ["N", 0.5, 0.0, 0.5257], ["N", 0.6667, 0.3333, 0.5257], ["N", 0.8333, 0.6667, 0.5257], ["N", 0.8333, 0.1667, 0.5257], ["Ga", 0.0, 0.5, 0.4843], ["Ga", 0.1667, 0.8333, 0.4843], ["Ga", 0.0, 0.0, 0.4843], ["Ga", 0.1667, 0.3333, 0.4843], ["Ga", 0.3333, 0.6667, 0.4843], ["Ga", 0.3333, 0.1667, 0.4843], ["Ga", 0.5, 0.5, 0.4843], ["Ga", 0.6667, 0.8333, 0.4843], ["Ga", 0.5, 0.0, 0.4843], ["Ga", 0.6667, 0.3333, 0.4843], ["Ga", 0.8333, 0.6667, 0.4843], ["Ga", 0.8333, 0.1667, 0.4843], ["N", 0.1667, 0.6667, 0.4707], ["N", 0.3333, 1.0, 0.4707], ["N", 0.1667, 0.1667, 0.4707], ["N", 0.3333, 0.5, 0.4707], ["N", 0.5, 0.8333, 0.4707], ["N", 0.5, 0.3333, 0.4707], ["N", 0.6667, 0.6667, 0.4707], ["N", 0.8333, 1.0, 0.4707], ["N", 0.6667, 0.1667, 0.4707], ["N", 0.8333, 0.5, 0.4707], ["N", 0.0, 0.8333, 0.4707], ["N", 1.0, 0.3333, 0.4707], ["Ga", 0.1667, 0.6667, 0.4293], ["Ga", 0.3333, 1.0, 0.4293], ["Ga", 0.1667, 0.1667, 0.4293], ["Ga", 0.3333, 0.5, 0.4293], ["Ga", 0.5, 0.8333, 0.4293], ["Ga", 0.5, 0.3333, 0.4293], ["Ga", 0.6667, 0.6667, 0.4293], ["Ga", 0.8333, 1.0, 0.4293], ["Ga", 0.6667, 0.1667, 0.4293], ["Ga", 0.8333, 0.5, 0.4293], ["Ga", 0.0, 0.8333, 0.4293], ["Ga", 1.0, 0.3333, 0.4293], ["N", 0.0, 0.5, 0.4157], ["N", 0.1667, 0.8333, 0.4157], ["N", 0.0, 0.0, 0.4157], ["N", 0.1667, 0.3333, 0.4157], ["N", 0.3333, 0.6667, 0.4157], ["N", 0.3333, 0.1667, 0.4157], ["N", 0.5, 0.5, 0.4157], ["N", 0.6667, 0.8333, 0.4157], ["N", 0.5, 0.0, 0.4157], ["N", 0.6667, 0.3333, 0.4157], ["N", 0.8333, 0.6667, 0.4157], ["N", 0.8333, 0.1667, 0.4157], ["Ga", 0.0, 0.5, 0.3742], ["Ga", 0.1667, 0.8333, 0.3742], ["Ga", 0.0, 0.0, 0.3742], ["Ga", 0.1667, 0.3333, 0.3742], ["Ga", 0.3333, 0.6667, 0.3742], ["Ga", 0.3333, 0.1667, 0.3742], ["Ga", 0.5, 0.5, 0.3742], ["Ga", 0.6667, 0.8333, 0.3742], ["Ga", 0.5, 0.0, 0.3742], ["Ga", 0.6667, 0.3333, 0.3742], ["Ga", 0.8333, 0.6667, 0.3742], ["Ga", 0.8333, 0.1667, 0.3742], ["N", 0.1667, 0.6667, 0.3607], ["N", 0.3333, 1.0, 0.3607], ["N", 0.1667, 0.1667, 0.3607], ["N", 0.3333, 0.5, 0.3607], ["N", 0.5, 0.8333, 0.3607], ["N", 0.5, 0.3333, 0.3607], ["N", 0.6667, 0.6667, 0.3607], ["N", 0.8333, 1.0, 0.3607], ["N", 0.6667, 0.1667, 0.3607], ["N", 0.8333, 0.5, 0.3607], ["N", 0.0, 0.8333, 0.3607], ["N", 1.0, 0.3333, 0.3607], ["H", 0.3333, 1.0, 0.3391], ["H", 0.1667, 0.1667, 0.3391], ["H", 0.3333, 0.5, 0.3391], ["H", 0.5, 0.8333, 0.3391], ["H", 0.6667, 0.6667, 0.3391], ["H", 0.6667, 0.1667, 0.3391], ["H", 0.8333, 0.5, 0.3391], ["H", 0.0, 0.8333, 0.3391], ["H", 1.0, 0.3333, 0.3391], ["Ga", 0.9993, 0.4962, 0.9999], ["Ga", 0.1708, 0.8346, 0.0045], ["Ga", 0.9977, 0.9937, 0.999], ["Ga", 0.1627, 0.3322, 0.0014], ["Ga", 0.3371, 0.6618, 0.999], ["Ga", 0.3231, 0.1582, 0.9992], ["Ga", 0.4956, 0.4988, 0.0014], ["Ga", 0.6667, 0.837, 0.0012], ["Ga", 0.4931, 0.9881, 0.9993], ["Ga", 0.6633, 0.3318, 0.9974], ["Ga", 0.8281, 0.6579, 0.9949], ["Ga", 0.8289, 0.1592, 0.006], ["N", 0.1697, 0.6657, 0.0126], ["N", 0.3346, 0.0006, 0.015], ["N", 0.1602, 0.1628, 0.0134], ["N", 0.3286, 0.4955, 0.0155], ["N", 0.4973, 0.8287, 0.0147], ["N", 0.4942, 0.3271, 0.0122], ["N", 0.6699, 0.6683, 0.0124], ["N", 0.8366, 0.9988, 0.0161], ["N", 0.6599, 0.1611, 0.0116], ["N", 0.8314, 0.496, 0.0125], ["N", 0.9974, 0.8245, 0.012], ["N", 0.9934, 0.3287, 0.0151], ["Ga", 0.1679, 0.6658, 0.0547], ["Ga", 0.3343, 0.0013, 0.0557], ["Ga", 0.1656, 0.1662, 0.0546], ["Ga", 0.333, 0.4999, 0.0556], ["Ga", 0.4993, 0.8324, 0.0551], ["Ga", 0.4988, 0.3321, 0.054], ["Ga", 0.6682, 0.6673, 0.054], ["Ga", 0.8342, 0.9991, 0.0563], ["Ga", 0.6642, 0.1663, 0.0546], ["Ga", 0.8329, 0.5, 0.0538], ["Ga", 0.9978, 0.8313, 0.0543], ["Ga", 0.0003, 0.3337, 0.0559], ["N", 0.0, 0.5, 0.0686], ["N", 0.1667, 0.8333, 0.0686], ["N", 0.0, 0.0, 0.0686], ["N", 0.1667, 0.3333, 0.0686], ["N", 0.3333, 0.6667, 0.0686], ["N", 0.3333, 0.1667, 0.0686], ["N", 0.5, 0.5, 0.0686], ["N", 0.6667, 0.8333, 0.0686], ["N", 0.5, 0.0, 0.0686], ["N", 0.6667, 0.3333, 0.0686], ["N", 0.8333, 0.6667, 0.0686], ["N", 0.8333, 0.1667, 0.0686], ["Ga", 0.0, 0.5, 0.11], ["Ga", 0.1667, 0.8333, 0.11], ["Ga", 0.0, 0.0, 0.11], ["Ga", 0.1667, 0.3333, 0.11], ["Ga", 0.3333, 0.6667, 0.11], ["Ga", 0.3333, 0.1667, 0.11], ["Ga", 0.5, 0.5, 0.11], ["Ga", 0.6667, 0.8333, 0.11], ["Ga", 0.5, 0.0, 0.11], ["Ga", 0.6667, 0.3333, 0.11], ["Ga", 0.8333, 0.6667, 0.11], ["Ga", 0.8333, 0.1667, 0.11], ["N", 0.1667, 0.6667, 0.1236], ["N", 0.3333, 1.0, 0.1236], ["N", 0.1667, 0.1667, 0.1236], ["N", 0.3333, 0.5, 0.1236], ["N", 0.5, 0.8333, 0.1236], ["N", 0.5, 0.3333, 0.1236], ["N", 0.6667, 0.6667, 0.1236], ["N", 0.8333, 1.0, 0.1236], ["N", 0.6667, 0.1667, 0.1236], ["N", 0.8333, 0.5, 0.1236], ["N", 0.0, 0.8333, 0.1236], ["N", 1.0, 0.3333, 0.1236], ["Ga", 0.1667, 0.6667, 0.165], ["Ga", 0.3333, 1.0, 0.165], ["Ga", 0.1667, 0.1667, 0.165], ["Ga", 0.3333, 0.5, 0.165], ["Ga", 0.5, 0.8333, 0.165], ["Ga", 0.5, 0.3333, 0.165], ["Ga", 0.6667, 0.6667, 0.165], ["Ga", 0.8333, 1.0, 0.165], ["Ga", 0.6667, 0.1667, 0.165], ["Ga", 0.8333, 0.5, 0.165], ["Ga", 0.0, 0.8333, 0.165], ["Ga", 1.0, 0.3333, 0.165], ["N", 0.0, 0.5, 0.1786], ["N", 0.1667, 0.8333, 0.1786], ["N", 0.0, 0.0, 0.1786], ["N", 0.1667, 0.3333, 0.1786], ["N", 0.3333, 0.6667, 0.1786], ["N", 0.3333, 0.1667, 0.1786], ["N", 0.5, 0.5, 0.1786], ["N", 0.6667, 0.8333, 0.1786], ["N", 0.5, 0.0, 0.1786], ["N", 0.6667, 0.3333, 0.1786], ["N", 0.8333, 0.6667, 0.1786], ["N", 0.8333, 0.1667, 0.1786], ["Ga", 0.0, 0.5, 0.22], ["Ga", 0.1667, 0.8333, 0.22], ["Ga", 0.0, 0.0, 0.22], ["Ga", 0.1667, 0.3333, 0.22], ["Ga", 0.3333, 0.6667, 0.22], ["Ga", 0.3333, 0.1667, 0.22], ["Ga", 0.5, 0.5, 0.22], ["Ga", 0.6667, 0.8333, 0.22], ["Ga", 0.5, 0.0, 0.22], ["Ga", 0.6667, 0.3333, 0.22], ["Ga", 0.8333, 0.6667, 0.22], ["Ga", 0.8333, 0.1667, 0.22], ["N", 0.1667, 0.6667, 0.2336], ["N", 0.3333, 1.0, 0.2336], ["N", 0.1667, 0.1667, 0.2336], ["N", 0.3333, 0.5, 0.2336], ["N", 0.5, 0.8333, 0.2336], ["N", 0.5, 0.3333, 0.2336], ["N", 0.6667, 0.6667, 0.2336], ["N", 0.8333, 1.0, 0.2336], ["N", 0.6667, 0.1667, 0.2336], ["N", 0.8333, 0.5, 0.2336], ["N", 0.0, 0.8333, 0.2336], ["N", 1.0, 0.3333, 0.2336], ["H", 0.3333, 1.0, 0.2552], ["H", 0.1667, 0.1667, 0.2552], ["H", 0.3333, 0.5, 0.2552], ["H", 0.5, 0.8333, 0.2552], ["H", 0.6667, 0.6667, 0.2552], ["H", 0.6667, 0.1667, 0.2552], ["H", 0.8333, 0.5, 0.2552], ["H", 0.0, 0.8333, 0.2552], ["H", 1.0, 0.3333, 0.2552], ["Si", 0.381, 0.7958, 0.8003], ["Si", 0.8284, 0.3633, 0.8319], ["O", 0.5952, 0.4983, 0.844], ["O", 0.4486, 0.3702, 0.7379], ["Si", 0.7464, 0.8521, 0.8873], ["Si", 0.1745, 0.6023, 0.7173], ["O", 0.1874, 0.2988, 0.7301], ["O", 0.249, 0.1415, 0.762], ["O", 0.78, 0.7961, 0.7551], ["Si", 0.6616, 0.2232, 0.7856], ["O", 0.9062, 0.9226, 0.8764], ["O", 0.5688, 0.9094, 0.7312], ["O", 0.3385, 0.2923, 0.8261], ["O", 0.8272, 0.6647, 0.854], ["O", 0.3222, 0.9551, 0.7271], ["O", 0.6905, 0.2398, 0.6551], ["Si", 0.9499, 0.2297, 0.9108], ["Si", 0.5332, 0.2121, 0.657], ["O", 0.3957, 0.5341, 0.9214], ["O", 0.949, 0.0287, 0.6828], ["O", 0.7465, 0.0783, 0.6764], ["O", 0.5135, 0.8118, 0.6791], ["O", 0.3903, 0.3827, 0.8794], ["Si", 0.2492, 0.7173, 0.8867], ["B", 0.1277, 0.0232, 0.7745], ["O", 0.5929, 0.0061, 0.6356], ["B", 0.1321, 0.7624, 0.8558], ["Si", 0.2623, 0.1033, 0.9321], ["O", 0.5389, 0.0532, 0.8716], ["O", 0.0594, 0.384, 0.9217], ["O", 0.3524, 0.034, 0.9197], ["O", 0.6752, 0.6204, 0.6696], ["O", 0.3462, 0.269, 0.9281], ["Si", 0.2471, 0.1239, 0.8294], ["Si", 0.0335, 0.601, 0.6614], ["O", 0.8869, 0.1097, 0.9348], ["O", 0.0258, 0.1885, 0.8863], ["O", 0.9948, 0.0242, 0.7672], ["O", 0.5071, 0.7975, 0.7821], ["O", 0.036, 0.298, 0.7746], ["O", 0.1836, 0.9053, 0.6784], ["Si", 0.7189, 0.4656, 0.938], ["Si", 0.4255, 0.4234, 0.8469], ["Si", 0.8989, 0.14, 0.6907], ["Si", 0.0502, 0.3008, 0.7402], ["O", 0.8553, 0.7212, 0.799], ["O", 0.8438, 0.7632, 0.7097], ["O", 0.5777, 0.2955, 0.7736], ["O", 0.4832, 0.189, 0.6237], ["B", 0.3261, 0.6105, 0.8418], ["O", 0.5396, 0.3532, 0.6677], ["O", 0.9217, 0.8323, 0.6564], ["B", 0.7386, 0.7522, 0.7252], ["Si", 0.6054, 0.9406, 0.7644], ["O", 0.0875, 0.6608, 0.8761], ["O", 0.3012, 0.778, 0.9169], ["Si", 0.905, 0.6636, 0.8258], ["O", 0.4104, 0.9279, 0.9646], ["O", 0.6492, 0.8079, 0.6317], ["O", 0.2919, 0.8284, 0.7781], ["O", 0.1193, 0.0368, 0.9131], ["Si", 0.5019, 0.7698, 0.7117], ["O", 0.3716, 0.0866, 0.8339], ["O", 0.8168, 0.2386, 0.8986], ["O", 0.1611, 0.0832, 0.8587], ["O", 0.4453, 0.0855, 0.6787], ["O", 0.2796, 0.1509, 0.7059], ["Si", 0.2128, 0.8484, 0.7511], ["Si", 0.3071, 0.0249, 0.6982], ["O", 0.7447, 0.8378, 0.921], ["O", 0.9928, 0.0455, 0.6332], ["O", 0.5787, 0.0641, 0.7746], ["O", 0.8759, 0.5125, 0.8162], ["Si", 0.4382, 0.4176, 0.9127], ["O", 0.2363, 0.07, 0.9655], ["O", 0.2082, 0.9651, 0.628], ["B", 0.9536, 0.9713, 0.6571], ["O", 0.9973, 0.2953, 0.677], ["O", 0.2771, 0.857, 0.8632], ["O", 0.0275, 0.4842, 0.9626], ["O", 0.8147, 0.4461, 0.9133], ["O", 0.5823, 0.5456, 0.7831], ["O", 0.2812, 0.6613, 0.8197], ["O", 0.0708, 0.7712, 0.8324], ["B", 0.688, 0.6186, 0.8575], ["O", 0.1407, 0.5996, 0.6837], ["O", 0.8215, 0.2932, 0.7741], ["O", 0.4838, 0.5129, 0.9639], ["Si", 0.0023, 0.3257, 0.644], ["Si", 0.8368, 0.7032, 0.6779], ["B", 0.8174, 0.3616, 0.8932], ["Si", 0.8101, 0.9496, 0.9468], ["O", 0.6837, 0.927, 0.9674], ["O", 0.6754, 0.2441, 0.8198], ["O", 0.1058, 0.8919, 0.7628], ["O", 0.9026, 0.6005, 0.6766], ["O", 0.1433, 0.3532, 0.6302], ["O", 0.6023, 0.4685, 0.9166], ["O", 0.9223, 0.9269, 0.9642], ["Si", 0.7452, 0.6526, 0.7741], ["Si", 0.5735, 0.4256, 0.7602], ["O", 0.1313, 0.7007, 0.7344], ["O", 0.3158, 0.6398, 0.8699], ["O", 0.3779, 0.7485, 0.6312], ["O", 0.8514, 0.1955, 0.6313], ["O", 0.9139, 0.1717, 0.7244], ["Si", 0.4242, 0.992, 0.8475], ["Si", 0.0553, 0.0594, 0.884], ["O", 0.1434, 0.0352, 0.8048], ["O", 0.5606, 0.9766, 0.9169], ["O", 0.9395, 0.3203, 0.8184], ["O", 0.1049, 0.7369, 0.6409], ["B", 0.1676, 0.8773, 0.6501], ["B", 0.8611, 0.9516, 0.7656], ["Si", 0.2893, 0.2364, 0.7346], ["O", 0.6804, 0.9491, 0.8775], ["O", 0.4651, 0.9163, 0.8238], ["B", 0.4124, 0.5666, 0.9501], ["O", 0.65, 0.6998, 0.8724], ["O", 0.1428, 0.3438, 0.9638], ["O", 0.7363, 0.5432, 0.7493], ["O", 0.4685, 0.4892, 0.631], ["B", 0.5997, 0.997, 0.8892], ["O", 0.6051, 0.7059, 0.7185], ["O", 0.7112, 0.5023, 0.6243], ["B", 0.0809, 0.409, 0.9508], ["Si", 0.4104, 0.9344, 0.9312], ["Si", 0.5316, 0.8352, 0.6453], ["O", 0.3617, 0.6446, 0.9615], ["B", 0.7152, 0.1275, 0.6513], ["O", 0.3846, 0.5353, 0.8349], ["B", 0.9337, 0.3033, 0.7894], ["O", 0.0749, 0.4498, 0.7297], ["O", 0.8244, 0.3929, 0.8646], ["O", 0.342, 0.6589, 0.7201], ["Si", 0.5939, 0.4915, 0.6481], ["O", 0.8049, 0.6053, 0.9572], ["O", 0.768, 0.9925, 0.7714], ["O", 0.9914, 0.4721, 0.6379], ["O", 0.6514, 0.3298, 0.9589]]}, "definitions": "The barrier for holes is the channel's valence edge less the insulator's, and that for electrons is the insulator's conduction edge less the channel's. By our own rule, the glass's valence edge passes over one filled level for every 20 anions, which in oxides usually puts it 0.2 to 0.7 eV under the highest, and with nitrogen can put it further. Its conduction edge passes over up to as many empty levels that are spread over fewer than ten atoms.", "run_times": ["r²SCAN and HSE06 on the channel's crystal (4 atoms): 11 s on 16 vCPUs (Intel Xeon).", "melt, quench and vibrations of the glass with PET-MAD, 6 runs (114 atoms): 1,410 to 1,624 s each on 4 vCPUs (Intel Xeon).", "r²SCAN relaxation of the glass in the DFT code, 6 runs (114 atoms): 111 to 487 s each on 16 vCPUs (AMD EPYC, Intel Xeon).", "levels of the glass in the DFT code, once with HSE06 and twice with dielectric-dependent PBE0, 6 runs (114 atoms): 190 to 343 s each on 16 vCPUs (AMD EPYC).", "melt and quench of the insulator on the channel with PET-MAD, 10 runs (308 atoms): 949 to 1,938 s each on 16 vCPUs (AMD EPYC, Intel Xeon).", "r²SCAN relaxation of the stack in the DFT code, 10 runs (398 atoms): 405 to 682 s each on 16 vCPUs (AMD EPYC, Intel Xeon)."]}